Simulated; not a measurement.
{"guest": "Ir", "face": "TaSi₂(10-12)", "about": "Ir in place of Ta, from the face inwards. That bears on whether it gathers at the face of a growing film of TaSi2, or is buried in it. The face was cut from the crystal with a = 4.80, c = 6.59 Å, with Si outermost.", "method": "Plane-wave PAW DFT in VASP 6.6.1, with its usual datasets at 450 eV. rev-vdW-DF2 made the structures, from the proposals of the learned potential PET-MAD. RPBE, BEEF-vdW and r²SCAN+rVV10 are single points on those, with all lengths scaled to each one's own lattice. The face is an ideal one, in a small cell with no other defect, and energies are electronic unless they say otherwise. The slab is Ta24Si52, 10.2 Å thick with its lowest 24 atoms held, in a cell of 1.02 nm² by 23.9 Å. Its k-mesh is 2×2 shifted for structures and 4×3 shifted for energies, which are extrapolated from a Gaussian smearing of 0.2 eV, and have a dipole correction. The slab's runs have no spin, and each state was tested for a magnet from one start in rev-vdW-DF2. As the clean slab relaxed, an atom moved by 0.37 Å from the ideal cut. Against rev-vdW-DF2's, lengths are +0.6% in RPBE, +0.0% in BEEF-vdW, -0.5% in r²SCAN+rVV10. The guest is counted from solid Ir, and the atom that it replaces from solid Ta, which needn't be in equilibrium with this compound.", "search": "One Ta atom was replaced in each of 4 of its planes. At each site, PET-MAD relaxed 32 starts up to 1.5 Å off the site, and DFT the lowest one or two that stayed within 2.4 Å of it and left the other atoms on theirs. Any structure in which whole planes of the film had slid was set aside, even if lower, since these values are for the unfaulted film. The guest may be lower between the atoms, on top of the face, or where a neighbour has filled the site, none of which is sought here, and nor is any barrier.", "known_errors": ["Our check against measurements, mostly quoted ones, had only lone atoms in pure metals, with no halogen and only two on a lattice site. It added the interstitials' zero-point energies. For the deepest H's energy against the enthalpy of solution in the bulk, in 14 cases (H), rev-vdW-DF2 was off by a mean 0.11 eV (24% of their mean size), and by 21% in the changes between them, which met our mark. The first figure is 42% in RPBE, 52% in BEEF-vdW and 23% in r²SCAN+rVV10. For the face's state against the deepest, beside the enthalpy of segregation, in 15 cases (C, S, Si and H), rev-vdW-DF2 was off by a mean 0.29 eV (23% of their mean size), and by 56% in the changes between them, which missed our mark. The first figure is 25% in RPBE, 25% in BEEF-vdW and 30% in r²SCAN+rVV10. Those on a lattice site were off by 0.70 eV (50%) and 0.75 eV (79%), against measurements that we had marked beforehand as weak.", "In random samples, the differences between a case's states and tops moved by a mean 0.01 eV (1% of their mean size) and at most 0.10 eV, in 174 cases, with two more k-points each way in rev-vdW-DF2. Lone atoms' formation energies then moved by a mean 0.01 eV (1% of their mean size) and at most 0.14 eV, in 171 cases. The Bader charges' grid wasn't tested.", "Our DFT code, a second code with its own datasets, differed on the energies between states and tops by a mean 0.02 eV (1% of their mean size) and at most 0.14 eV, in 122 cases, and in r²SCAN+rVV10 by a mean 0.02 eV (1% of their mean size) and at most 0.15 eV, in 122 cases. It didn't repeat the formation energies.", "On lattice sites, a larger slab moved those differences in rev-vdW-DF2 by a mean 0.11 eV (13% of their mean size) and at most 0.53 eV, in 18 cases, and the formation energies by a mean 0.09 eV (5% of their mean size) and at most 0.59 eV, in 20 cases.", "Between the atoms, a larger slab moved those differences in rev-vdW-DF2 by a mean 0.08 eV (4% of their mean size) and at most 0.37 eV, in 9 cases, and the formation energies by a mean 0.05 eV (4% of their mean size) and at most 0.20 eV, in 9 cases.", "With three times the starts, on the same potential, 1 of 119 states and 1 of 15 tops were new or over 0.05 eV lower."], "sites": [{"site_under_the_outermost_atoms_Å": 0.8, "the_guest_lies": "in the site", "formation_energy_eV": {"rev-vdW-DF2": -0.18, "RPBE": -0.22, "BEEF-vdW": -0.22, "r²SCAN+rVV10": -0.18, "range": "0.04 eV, 20% of their mean size", "signs": "agree"}, "energy_over_that_at_4.2_Å_eV": {"rev-vdW-DF2": -1.28, "RPBE": -1.26, "BEEF-vdW": -1.31, "r²SCAN+rVV10": -1.36, "range": "0.10 eV, 8% of their mean size", "signs": "agree"}, "in_rev-vdW-DF2": {"move_off_the_site_Å": 0.28, "height_over_the_clean_face's_outermost_atoms_Å": -1.06, "nearest_neighbours_Å": {"Si": [2.41, 2.48, 2.51, 2.58, 2.69, 2.7, 2.73, 2.76], "Ta": [3.0]}, "bader_charge_e": -1.33, "largest_move_of_a_film_atom_Å": 0.23, "it_and_its_neighbours_Å": "Ir 0.00 0.00 -1.06; Si -1.27 -0.77 -2.95; Si 1.14 -2.04 -1.89; Si 0.44 2.25 -0.06; Si -0.12 2.14 -2.49; Si 2.32 -0.88 -0.04; Si 2.42 1.13 -1.49; Si -2.34 -0.95 -0.03; Si -2.48 1.14 -1.47; Ta 1.18 0.29 -3.80"}}, {"site_under_the_outermost_atoms_Å": 1.2, "the_guest_lies": "in the site", "formation_energy_eV": {"rev-vdW-DF2": 0.06, "RPBE": 0.01, "BEEF-vdW": 0.02, "r²SCAN+rVV10": 0.1, "range": "0.09 eV, of values near zero", "signs": "too near zero to tell"}, "energy_over_that_at_4.2_Å_eV": {"rev-vdW-DF2": -1.04, "RPBE": -1.03, "BEEF-vdW": -1.07, "r²SCAN+rVV10": -1.07, "range": "0.04 eV, 4% of their mean size", "signs": "agree"}, "in_rev-vdW-DF2": {"move_off_the_site_Å": 0.31, "height_over_the_clean_face's_outermost_atoms_Å": -1.49, "nearest_neighbours_Å": {"Si": [2.45, 2.46, 2.52, 2.59, 2.61, 2.68, 2.68], "Ta": [2.96]}, "bader_charge_e": -1.33, "largest_move_of_a_film_atom_Å": 0.42, "it_and_its_neighbours_Å": "Ir 0.00 0.00 -1.49; Si -1.10 -1.98 -2.41; Si 1.43 -0.94 -3.25; Si -2.27 0.98 -1.99; Si -2.13 -0.98 -0.39; Si 0.13 2.17 -2.94; Si 2.51 0.89 -1.85; Si -0.99 2.00 0.00; Ta -1.10 0.21 -4.23"}}, {"site_under_the_outermost_atoms_Å": 3.3, "the_guest_lies": "in the site", "formation_energy_eV": {"rev-vdW-DF2": 0.74, "RPBE": 0.67, "BEEF-vdW": 0.72, "r²SCAN+rVV10": 0.77, "range": "0.10 eV, 14% of their mean size", "signs": "agree"}, "energy_over_that_at_4.2_Å_eV": {"rev-vdW-DF2": -0.37, "RPBE": -0.38, "BEEF-vdW": -0.37, "r²SCAN+rVV10": -0.4, "range": "0.03 eV, 8% of their mean size", "signs": "agree"}, "in_rev-vdW-DF2": {"move_off_the_site_Å": 0.21, "height_over_the_clean_face's_outermost_atoms_Å": -3.49, "nearest_neighbours_Å": {"Si": [2.49, 2.56, 2.58, 2.58, 2.61, 2.66, 2.79, 2.84, 3.03], "Ta": [3.1]}, "bader_charge_e": -1.23, "largest_move_of_a_film_atom_Å": 0.3, "it_and_its_neighbours_Å": "Ir 0.00 0.00 -3.49; Si -1.17 -0.84 -5.53; Si 1.15 -2.03 -4.54; Si -0.02 2.08 -5.02; Si 0.06 0.17 -0.92; Si -0.01 2.32 -2.31; Si -2.35 1.04 -4.16; Si 2.49 1.06 -4.17; Si 2.34 -1.18 -2.42; Si -2.54 -1.24 -2.40; Ta 1.21 0.19 -6.34"}}, {"site_under_the_outermost_atoms_Å": 4.2, "the_guest_lies": "in the site", "formation_energy_eV": {"rev-vdW-DF2": 1.1, "RPBE": 1.04, "BEEF-vdW": 1.09, "r²SCAN+rVV10": 1.17, "range": "0.13 eV, 12% of their mean size", "signs": "agree"}, "in_rev-vdW-DF2": {"move_off_the_site_Å": 0.1, "height_over_the_clean_face's_outermost_atoms_Å": -4.21, "nearest_neighbours_Å": {"Si": [2.57, 2.61, 2.61, 2.61, 2.71, 2.74, 2.76, 2.79, 3.0, 3.08]}, "bader_charge_e": -1.1, "largest_move_of_a_film_atom_Å": 0.17, "it_and_its_neighbours_Å": "Ir 0.00 0.00 -4.21; Si 1.18 1.91 -2.96; Si 0.11 -0.35 -6.79; Si -1.14 0.67 -1.95; Si -0.04 -2.50 -4.96; Si 0.06 2.11 -5.90; Si 2.40 1.02 -5.04; Si -2.32 -1.18 -3.30; Si -2.44 1.07 -5.04; Si 2.58 -1.21 -3.25; Si 0.02 -2.34 -2.21"}}], "run_times": ["rev-vdW-DF2 single points on a crystal at several volumes in VASP, 3 runs (1 to 9 atoms): 359 to 716 s each on 16 vCPUs (AMD EPYC).", "RPBE single points on a crystal at several volumes in VASP, 3 runs (1 to 9 atoms): 25 to 119 s each on 16 vCPUs (AMD EPYC).", "BEEF-vdW single points on a crystal at several volumes in VASP, 3 runs (1 to 9 atoms): 226 to 758 s each on 16 vCPUs (AMD EPYC, Intel Xeon).", "r²SCAN+rVV10 single points on a crystal at several volumes in VASP, 3 runs (1 to 9 atoms): 80 to 454 s each on 16 vCPUs (AMD EPYC).", "a search with the learned potential PET-MAD, 5 runs (76 atoms): 51 to 104 s each on 16 vCPUs (AMD EPYC, Intel Xeon).", "rev-vdW-DF2 relaxation of a slab in VASP, with the learned potential PET-MAD choosing the steps, 8 runs (76 atoms): 544 to 1,464 s each on 16 vCPUs (AMD EPYC, Intel Xeon).", "rev-vdW-DF2 single point on a slab in VASP, with Bader's charges by critic2, 5 runs (76 atoms): 565 to 806 s each on 16 vCPUs (AMD EPYC, Intel Xeon).", "RPBE, BEEF-vdW and r²SCAN+rVV10 single points on a slab in VASP, 5 runs (76 atoms): 1,963 to 4,690 s each on 16 vCPUs (AMD EPYC, Intel Xeon).", "rev-vdW-DF2 test for spin in VASP, 5 runs (76 atoms): 518 to 1,047 s each on 16 vCPUs (AMD EPYC, Intel Xeon)."]}